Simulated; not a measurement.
{"formula": "RaLa2FeS5", "space_group": "I4/mcm", "property": "magnetocrystalline anisotropy and orbital moments", "method": {"name": "r²SCAN with spin–orbit coupling, by second variation with a local stand-in for r²SCAN's exchange–correlation kernel in the spins' response", "program": "dft", "known_error": "On insulators with first-row d³ or high-spin d⁵ ions in our tests, it missed the measured anisotropy by up to 0.35 meV per magnetic atom."}, "notes": ["Orbital moments are means over a site's atoms, within atomic spheres, in second variation, and positive where parallel to the atom's spin.", "With so heavy an element, second variation can be a third off a self-consistent result.", "The finest k-mesh has 216 points, with 458 empty bands and a smearing of 0.05 eV.", "The anisotropy is for 0 K, and includes the dipolar energy. We haven't tested the orbital moments against measurements.", "An element's sites are numbered as they come in the structure.", "The remaining notes are on the crystal's structure and ground state.", "Nearly all the compounds of Ra from which the hull is built are copies of like elements' compounds, so a missing competing phase is likelier than usual.", "r²SCAN can choose the wrong magnetic order, or give one to a crystal that really has none."], "caution": "The crystal's structure or ground state is in some doubt; see the notes after the results.", "structure": {"cell": {"a": 8.058, "c": 13.627}, "sites": [["Ra", "4a", 0, 0, 0.25], ["La", "8h", 0.1635, 0.6635, 0], ["Fe", "4b", 0, 0.5, 0.25], ["S", "4c", 0, 0, 0], ["S", "16l", 0.1465, 0.6465, 0.364]], "relaxed_in": "r²SCAN", "starting_structure": "a guess, made by putting other elements into another crystal's structure, with its cell estimated from like compounds, by learned potentials and a fit to DFT's volumes"}, "values": {"anisotropy_constant_MJ_per_m3": 0.046, "anisotropy_energy_meV_per_magnetic_atom": 0.064, "easy_axis": "c", "hard_axis": "[1 −1 0]", "direction_is_clear_of_the_known_error": false, "orbital_moments_μB": {"spins along c": {"Fe": 0.064}, "spins along [110]": {"Fe": 0.054}}}, "ground_state": {"method": "r²SCAN", "program": "dft", "energy_above_hull_meV_per_atom": 0, "magnetic_order": "antiferromagnetic"}, "notes_on_the_results": {"notes": ["In the calculated order, spins are opposed in half of the Fe–Fe pairs at 5.70 Å and in none at 6.81 Å. The real crystal's pattern can be another.", "Spin–orbit coupling is added to the collinear state by second variation. In r²SCAN the spin moments within atomic spheres are Fe ±3.25, S2 ±0.08 μB. Without spin–orbit coupling, and on a rough k-mesh, the gap is about 0.2 eV.", "The easiest direction comes out as c. Spins along [110] cost 0.064 meV per magnetic atom more, and along [1 −1 0], the hardest, 0.091. The barrier between the first two is K = 0.046 MJ/m³, to within about 0.004 from the k-points and their smearing. In our tests on insulators semilocal functionals have missed by as much as this K, so which direction is easiest is in some doubt. The order has less symmetry than the crystal, and this is for the domain whose spins are reversed by the shortest step along [1 −1 1] and kept by that along [111].", "In meV per magnetic atom, the energy along [110] less that along c is made of +0.065 from spin–orbit coupling in second variation and −0.002 from the dipolar fields of every atom's moment, an anion's too (without a sample's shape). Half the change in each element's spin–orbit energy is Ra −0.003, La −0.121, Fe +0.190, S −0.004. That splits what two elements cause together equally between them, and would add up to the first part if second order were exact.", "The remaining notes are on the crystal's structure and ground state.", "The ground state's band edges weren't searched for again with spin–orbit coupling, so its gap with that may be too wide.", "Calculated moments can open a gap as narrow as this crystal's in one that is really a metal, as r²SCAN's do in TaSe₂, though a real gap may also be wider."]}, "run_times": {"this_property": ["r²SCAN single point with force-theorem magnetic anisotropy, 2 runs (36 atoms, 3×3×3 k-mesh, spin-polarised): 7.6 min and 26 min (6×6×6 k-mesh for the non-self-consistent bands) on 16 vCPUs (Intel Xeon).", "pymatgen, Ewald sums of magnetic dipoles: 1 s on 4 vCPUs (AMD EPYC).", "Together these used 8.8 vCPU-hours."]}}